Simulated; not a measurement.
{"formula": "BaLa3Se4", "space_group": "Cmmm", "property": "relaxed structure and formation energy", "method": {"name": "r²SCAN+rVV10", "program": "dft"}, "notes": ["A learned potential took the relaxation's first steps, and DFT finished it. No distortion of lower symmetry was looked for, except any that an order of spins or orbitals brings, so the crystal may be unstable against one.", "The hull is built from a list of measured and predicted phases of these elements, in the same method. Most of those were relaxed by a learned potential and then loosely by DFT, which in a few left the potential's cell as it was.", "The states at the Fermi level are averaged over about 0.1 eV.", "A label such as La1 counts that element's sites, in the structure's order.", "The formation energy is relative to bcc Ba, double hcp La and trigonal Se."], "values": {"formation_energy_eV_per_atom": -2.266, "energy_above_hull_meV_per_atom": 38, "cohesive_energy_eV_per_atom": 5.48, "band_gap_eV": 0.0, "states_at_fermi_level_per_eV_per_atom": 0.48, "unenhanced_sommerfeld_coefficient_mJ_per_K2_per_mol_of_atoms": 1.13, "density_g_per_cm3": 6.09, "volume_Å3_per_atom": 29.67, "magnetic_order": "none", "dimensions_of_bonding": 3, "is_polar": false, "nearest_neighbours_Å": {"La–Se": 3.02, "Ba–Se": 3.17}, "neighbours": {"Ba": "6 Se (2 at 3.17 and 4 at 3.18 Å) [BaSe₆ octahedron, angles 87 to 93°]", "La1": "6 Se at 3.02 Å [LaSe₆ octahedron]", "La2": "6 Se at 3.10 Å [LaSe₆ octahedron]", "Se1": "4 La (2 at 3.02 and 2 at 3.10 Å) and 2 Ba at 3.18 Å", "Se2": "5 La (1 at 3.02 and 4 at 3.10 Å) and 1 Ba at 3.17 Å"}, "lowest_mixture_of_other_formulas": [{"formula": "LaSe", "space_group": "Fm-3m", "share_of_atoms": 0.75, "formation_energy_eV_per_atom": -2.274, "structure_is_from": "the Materials Project"}, {"formula": "BaSe", "space_group": "Fm-3m", "share_of_atoms": 0.25, "formation_energy_eV_per_atom": -2.395, "structure_is_from": "the Materials Project"}], "energy_above_that_mixture_meV_per_atom": 38}, "structure": {"cell": {"a": 8.79, "b": 12.385, "c": 4.361}, "sites": [["Ba", "2a", 0, 0, 0], ["La", "2b", 0.5, 0, 0], ["La", "4f", 0.25, 0.25, 0.5], ["Se", "4h", 0.263, 0, 0.5], ["Se", "4i", 0, 0.2558, 0]], "relaxed_in": "r²SCAN+rVV10", "before_relaxation": {"source": "a guess, made by putting other elements into a known structure and scaling its cell", "space_group": "Cmmm", "cell": {"a": 8.858, "b": 12.44, "c": 4.372}, "sites": [["Ba", "2a", 0, 0, 0], ["La", "2b", 0.5, 0, 0], ["La", "4f", 0.25, 0.25, 0.5], ["Se", "4h", 0.2628, 0, 0.5], ["Se", "4i", 0, 0.256, 0]]}}, "notes_on_the_results": {"notes": ["Through its 6 Se, Ba shares edges with 2 Ba and 10 La, and corners with 6 La. Through its 6 Se, La1 shares edges with 2 Ba and 10 La, and corners with 6 Ba. Through its 6 Se, La2 shares edges with 4 Ba and 8 La, and corners with 6 La (La–Se–La 176 to 177°).", "Another structure of this formula, one from Alexandria in space group P6_3/mmc, lies 13 meV per atom below the crystal. That structure has a formation energy of −2.279 eV per atom and 29.7 Å³ per atom, and is listed with 16 atoms in its primitive cell. On its own mesh of k-points, that structure's gap is zero in r²SCAN+rVV10.", "No lower state came from starting with parallel or opposed spins."], "on_the_method": {"known_error": "On compounds with a large volume per atom in our tests, it missed measured formation enthalpies by 0.06 eV per atom and volumes by 1.7% on average. Its competing phases and elements may have used any of our builds. Put on one zero, their energies agreed within 0.13 meV per atom in nine of ten, but about one magnetic run in fifty ended in another state."}}, "run_times": {"relaxation_and_ground_state": ["The learned potential PET-MAD, first guess at the structure, which DFT may not use (8 atoms): 12 s on 4 vCPUs (AMD EPYC).", "r²SCAN+rVV10 single point, 6 runs (8 atoms): from 12 s (54 k-points, spin-polarised) to 39 s (128 k-points, spin-polarised, light settings) on 4 vCPUs, summing to 2.2 min.", "r²SCAN+rVV10 single point, 5 runs: from 9 s (8 atoms, 384 k-points) to 12 s (16 atoms, 64 k-points, spin-polarised, light settings) on 16 vCPUs (AMD EPYC), summing to 53 s.", "r²SCAN+rVV10 relaxation, 2 runs (8 atoms, 4 steps): 9 s (144 k-points) and 12 s (384 k-points) on 16 vCPUs (AMD EPYC).", "r²SCAN+rVV10 single point with band energies (8 atoms, 224 k-points, bands at 166 k-points): 7 s on 16 vCPUs (AMD EPYC).", "Together these used 31 vCPU-minutes."]}}